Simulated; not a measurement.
{"material": "amorphous SiO₂/largely crystalline HfO₂ with an oxide layer of 75% Nb and 25% Be", "family": "dipole layers between amorphous silica and largely crystalline hafnia", "design": {"dopant": "Nb", "codopant": "Be", "share": 25}, "added_cations_1e14_per_cm2": {"Be": 1.81, "Nb": 5.44}, "method": "Learned potentials made this structure. NEP89 quenched the two films, and PET-MAD relaxed them, and then, with every mass set to 25 u, melted the middle of the stack at 5000 K, held it at 3200 K for 4.5 ps, cooled it to 1400 K in 9 ps and then to 100 K, and relaxed it. r²SCAN at 500 eV (PAW, Γ point, dipole correction) then relaxed it for up to 12 steps, towards 0.12 eV/Å. Atoms tagged 0 stayed where the potentials put them, and those tagged 2 moved as one body. The undoped stacks' and crystalline oxides' values were calculated beforehand in the DFT code, with the same PAW files. A threshold shift is the vacuum step of a blank, which is the same stack with a layer of HfO₂, less this stack's.", "check_against_measurements": "This method missed its check: for six elements, differences between mean shifts were 0.32 V off, where 0.25 was allowed and predicting no change gives 0.44. That supports a large change's direction, and not its size. The other quantities are unchecked. No measured shift was compared for Be. No measured shift was compared for Nb.", "limits": "There is no silicon channel, gate metal or fixed charge, and the layer was put at the interface by hand. The potentials have no explicit long-range electrostatics. PET-MAD's energies favour large dipoles more than r²SCAN's do, so it probably exaggerates differences between layers. The slab's free faces can set its gap. The melt's height is fixed by an assumed volume for each oxide, which the added thickness mostly repeats.", "note": "This is one small glass. Its step scatters from glass to glass by 0.6 to 1.2 V, depending on the layer, so only the mean of many is a prediction. A state's shares are as the DFT code divides it among the atoms, and another division would give other shares.", "zero_of_the_shifts": "The blank only adds HfO₂ to HfO₂, which should shift nothing, yet its vacuum step lies 0.26 ± 0.05 V from that of the stack with no layer, for an unknown cause. So the zero of these shifts is unsure by about that much, and those from the blank were mostly more negative than the measured ones. This layer's mean shift is negative from the blank and positive from the stack with no layer, so the calculation doesn't show which way it moves a threshold.", "threshold_shift_of_all_cells_V": {"mean": -0.161, "standard_error": 0.064, "cells": 128, "mean_from_the_stack_with_no_layer": 0.104}, "r2SCAN": {"vacuum_step_hafnia_less_silica_eV": -1.815, "slab_gap_eV": 3.288, "highest_filled_state_shares": {"O": 0.93, "Si": 0.01, "Hf": 0.0, "Nb": 0.06, "Be": 0.0}, "lowest_empty_state_shares": {"O": 0.32, "Si": 0.0, "Hf": 0.04, "Nb": 0.63, "Be": 0.0}, "threshold_shift_V": 0.387, "largest_force_left_eV_per_angstrom": 0.115, "dopants": {"Be": {"effective_coordination_number": 2.86, "oxygen_bond_angstrom": 1.548, "share_of_its_oxygens_on_Si": 0.5, "share_of_its_oxygens_on_Hf": 0.5}, "Nb": {"effective_coordination_number": 4.4, "oxygen_bond_angstrom": 1.914, "share_of_its_oxygens_on_Si": 0.39, "share_of_its_oxygens_on_Hf": 0.61}}, "Si_O_Si_bridges": 41, "oxygens_on_one_Si": 14, "O_O_bonds": 0}, "structure_from_the_learned_potentials": {"cell_angstrom": [10.5, 10.5, 29.0], "elements": "O Si Si Si O O O Si O O O Si Si O Si O Si Si Si O Si O O Si O O O Si Si O O O O O Si O O Si O O Si O O O O Si O O Si O O O O Si O Si O O O Si Si O O Si O O O O O O O O O O O O O O O Hf O O O Hf O O O Hf O O Hf O Hf O O O O Hf O O O Hf O O Hf O O Hf Hf Hf O O O Hf O Hf O O O O O Hf Hf Hf Hf O O O Hf Hf O O Hf O O O Hf Hf Hf O Hf O O O O Nb O Nb Nb O O O Be O Nb O Nb O O O O O O O O Be Nb O O", "tags": "0011110000011011100100011010011000111010011111001101010011111000110111101221211111121212122121112112222112212112212122121212211112221222112122211111111111111111111111111", "positions_angstrom": [[3.377, 3.662, 5.775], [4.443, 4.417, 6.759], [7.278, 6.646, 8.896], [2.673, 0.272, 12.988], [4.736, 5.712, 14.929], [0.408, 5.604, 11.446], [4.053, 10.207, 8.223], [3.452, 9.07, 7.22], [10.32, 10.194, 5.588], [0.429, 7.787, 6.872], [9.6, 4.135, 7.086], [0.296, 9.739, 14.427], [5.116, 10.302, 9.436], [0.727, 4.237, 5.131], [3.739, 4.54, 14.312], [2.611, 1.015, 11.56], [0.625, 7.186, 11.232], [1.226, 7.245, 8.22], [0.24, 4.218, 8.205], [3.129, 5.205, 12.962], [5.361, 7.169, 6.703], [0.87, 9.965, 8.043], [9.397, 2.346, 5.098], [8.664, 8.779, 12.632], [0.696, 1.434, 9.838], [4.699, 8.564, 6.316], [7.406, 2.863, 10.11], [9.644, 3.925, 5.499], [10.428, 0.563, 8.718], [2.132, 7.462, 11.844], [9.179, 10.361, 9.388], [4.219, 6.012, 6.636], [7.773, 5.666, 7.73], [6.551, 6.678, 5.711], [1.636, 2.172, 10.93], [5.037, 3.733, 10.772], [9.76, 4.004, 9.533], [0.819, 9.331, 6.543], [2.686, 3.929, 15.342], [2.749, 7.837, 8.058], [1.814, 3.294, 5.978], [8.208, 7.89, 9.335], [0.234, 3.447, 17.014], [1.408, 9.828, 13.25], [5.156, 1.404, 9.681], [3.386, 6.428, 11.923], [6.019, 4.172, 6.366], [0.948, 5.666, 8.316], [7.958, 9.428, 9.793], [6.658, 9.969, 9.036], [9.992, 1.498, 7.465], [9.919, 7.948, 12.032], [1.41, 1.772, 5.567], [3.788, 4.226, 9.873], [2.364, 9.515, 6.092], [7.235, 5.285, 6.221], [4.618, 7.389, 12.557], [2.48, 3.333, 10.188], [0.662, 7.714, 9.694], [8.326, 4.196, 10.362], [5.943, 2.406, 10.65], [4.112, 3.984, 8.283], [5.928, 7.349, 8.231], [10.37, 1.303, 5.884], [7.421, 5.56, 10.113], [0.887, 2.827, 12.188], [1.483, 3.366, 7.576], [7.881, 9.518, 11.42], [4.711, 9.314, 10.611], [8.589, 4.244, 11.97], [3.587, 5.764, 10.432], [8.346, 4.826, 5.104], [8.401, 1.53, 16.607], [3.383, 5.361, 22.085], [10.382, 0.11, 22.082], [7.878, 9.1, 19.383], [6.882, 7.888, 21.895], [5.041, 6.581, 20.349], [4.714, 3.284, 13.875], [3.149, 8.972, 20.034], [3.427, 0.092, 18.441], [1.842, 6.723, 20.33], [5.239, 9.137, 19.691], [10.383, 3.887, 23.471], [7.44, 7.957, 13.363], [8.631, 2.593, 23.842], [8.929, 3.756, 19.662], [1.632, 1.223, 22.364], [5.27, 8.608, 15.433], [5.131, 7.845, 23.85], [3.383, 3.885, 23.467], [1.655, 1.558, 20.308], [5.134, 1.222, 22.365], [3.842, 5.349, 17.731], [3.169, 7.958, 18.334], [5.994, 3.626, 16.532], [3.381, 2.634, 21.881], [0.052, 7.482, 19.62], [0.071, 8.693, 17.96], [1.636, 5.033, 23.901], [3.382, 0.107, 22.079], [8.632, 6.479, 22.382], [1.632, 2.593, 23.835], [4.737, 3.832, 19.877], [3.475, 5.422, 19.697], [8.633, 10.29, 23.898], [10.383, 5.363, 22.089], [6.812, 7.463, 19.624], [10.381, 9.142, 23.477], [1.936, 4.569, 17.123], [1.19, 9.363, 19.941], [5.132, 2.592, 23.837], [10.375, 2.638, 21.884], [5.735, 5.484, 16.965], [5.133, 5.032, 23.9], [10.241, 2.268, 19.689], [10.373, 7.89, 21.896], [8.63, 7.846, 23.857], [2.069, 4.034, 19.294], [6.881, 2.636, 21.882], [9.705, 2.807, 14.363], [8.632, 1.226, 22.367], [6.973, 3.732, 19.838], [5.134, 6.474, 22.378], [6.884, 3.885, 23.47], [2.176, 6.354, 15.954], [5.046, 1.188, 20.333], [4.641, 0.92, 15.916], [6.419, 1.73, 16.658], [3.382, 9.141, 23.474], [6.884, 5.361, 22.087], [1.634, 10.288, 23.896], [6.792, 0.232, 19.622], [5.131, 10.288, 23.896], [1.63, 7.846, 23.849], [8.634, 5.034, 23.902], [2.728, 0.908, 16.359], [3.389, 2.221, 19.535], [6.882, 9.14, 23.476], [8.653, 1.134, 20.28], [1.632, 6.476, 22.379], [6.883, 0.108, 22.082], [3.38, 7.886, 21.893], [8.724, 6.732, 20.209], [0.187, 0.974, 18.186], [5.109, 1.463, 13.774], [5.755, 7.585, 17.75], [4.692, 9.132, 17.421], [1.535, 7.802, 16.77], [6.153, 10.382, 17.664], [9.324, 9.792, 13.747], [6.977, 6.469, 15.625], [4.554, 8.93, 12.011], [6.773, 2.158, 18.684], [9.993, 2.087, 15.965], [2.905, 1.298, 14.228], [5.96, 7.307, 14.38], [5.947, 1.642, 12.092], [6.804, 5.414, 18.71], [0.648, 0.523, 15.456], [0.833, 6.319, 18.008], [2.877, 9.311, 16.326], [4.184, 10.086, 13.048], [0.01, 5.338, 14.208], [6.683, 1.348, 14.622], [0.45, 10.046, 18.669], [10.31, 4.341, 12.815], [2.904, 2.493, 17.537], [0.478, 8.407, 15.295]]}, "structure_after_r2SCAN": {"cell_angstrom": [10.5, 10.5, 29.0], "elements": "O Si Si Si O O O Si O O O Si Si O Si O Si Si Si O Si O O Si O O O Si Si O O O O O Si O O Si O O Si O O O O Si O O Si O O O O Si O Si O O O Si Si O O Si O O O O O O O O O O O O O O O Hf O O O Hf O O O Hf O O Hf O Hf O O O O Hf O O O Hf O O Hf O O Hf Hf Hf O O O Hf O Hf O O O O O Hf Hf Hf Hf O O O Hf Hf O O Hf O O O Hf Hf Hf O Hf O O O O Nb O Nb Nb O O O Be O Nb O Nb O O O O O O O O Be Nb O O", "tags": "0011110000011011100100011010011000111010011111001101010011111000110111101221211111121212122121112112222112212112212122121212211112221222112122211111111111111111111111111", "positions_angstrom": [[3.377, 3.662, 5.775], [4.443, 4.417, 6.759], [7.282, 6.653, 8.888], [2.767, 0.317, 12.858], [4.815, 5.691, 14.802], [0.456, 5.598, 11.47], [4.053, 10.207, 8.223], [3.452, 9.07, 7.22], [10.32, 10.194, 5.588], [0.429, 7.787, 6.872], [9.6, 4.135, 7.086], [0.412, 9.748, 14.273], [5.157, 10.333, 9.38], [0.727, 4.237, 5.131], [3.821, 4.524, 14.181], [2.734, 1.091, 11.447], [0.68, 7.174, 11.223], [1.226, 7.245, 8.22], [0.24, 4.218, 8.205], [3.213, 5.194, 12.84], [5.361, 7.169, 6.703], [0.87, 9.965, 8.043], [9.397, 2.346, 5.098], [8.739, 8.804, 12.571], [0.705, 1.44, 9.832], [4.699, 8.564, 6.316], [7.418, 2.921, 10.044], [9.644, 3.925, 5.499], [10.428, 0.563, 8.718], [2.19, 7.468, 11.813], [9.189, 10.367, 9.384], [4.219, 6.012, 6.636], [7.773, 5.666, 7.73], [6.551, 6.678, 5.711], [1.665, 2.201, 10.887], [5.027, 3.731, 10.751], [9.783, 4.024, 9.546], [0.819, 9.331, 6.543], [2.738, 3.914, 15.184], [2.749, 7.837, 8.058], [1.814, 3.294, 5.978], [8.227, 7.898, 9.293], [0.295, 3.403, 17.049], [1.475, 9.897, 13.059], [5.204, 1.446, 9.553], [3.453, 6.448, 11.842], [6.019, 4.172, 6.366], [0.948, 5.666, 8.316], [7.969, 9.429, 9.754], [6.69, 9.982, 8.974], [9.992, 1.498, 7.465], [9.99, 7.957, 12.01], [1.41, 1.772, 5.567], [3.788, 4.25, 9.85], [2.364, 9.515, 6.092], [7.235, 5.285, 6.221], [4.7, 7.389, 12.45], [2.45, 3.409, 10.162], [0.676, 7.708, 9.692], [8.351, 4.224, 10.361], [5.962, 2.434, 10.552], [4.112, 3.984, 8.283], [5.928, 7.349, 8.231], [10.37, 1.303, 5.884], [7.449, 5.597, 10.13], [0.931, 2.8, 12.18], [1.483, 3.366, 7.576], [7.917, 9.523, 11.379], [4.781, 9.348, 10.562], [8.623, 4.236, 11.968], [3.633, 5.808, 10.346], [8.346, 4.826, 5.104], [8.524, 1.383, 16.489], [3.515, 5.353, 21.876], [10.514, 0.102, 21.873], [8.003, 9.068, 19.155], [7.014, 7.88, 21.686], [5.171, 6.562, 20.147], [4.813, 3.281, 13.757], [3.284, 9.005, 19.832], [3.541, 0.084, 18.264], [1.958, 6.702, 20.13], [5.37, 9.11, 19.483], [10.515, 3.879, 23.262], [7.547, 7.946, 13.284], [8.763, 2.585, 23.633], [9.034, 3.746, 19.525], [1.764, 1.216, 22.155], [5.407, 8.583, 15.286], [5.264, 7.838, 23.641], [3.515, 3.878, 23.258], [1.784, 1.541, 20.104], [5.266, 1.215, 22.156], [3.942, 5.312, 17.545], [3.306, 7.944, 18.154], [6.135, 3.586, 16.37], [3.513, 2.626, 21.672], [0.184, 7.465, 19.413], [0.226, 8.679, 17.747], [1.768, 5.025, 23.692], [3.514, 0.1, 21.87], [8.765, 6.471, 22.173], [1.764, 2.585, 23.626], [4.865, 3.82, 19.682], [3.599, 5.419, 19.504], [8.765, 10.282, 23.689], [10.515, 5.355, 21.88], [6.946, 7.427, 19.42], [10.514, 9.135, 23.268], [2.018, 4.547, 16.964], [1.315, 9.348, 19.742], [5.265, 2.584, 23.628], [10.507, 2.63, 21.674], [5.855, 5.435, 16.793], [5.265, 5.024, 23.691], [10.394, 2.303, 19.462], [10.506, 7.882, 21.687], [8.762, 7.839, 23.648], [2.193, 4.022, 19.142], [7.013, 2.628, 21.673], [9.838, 2.788, 14.377], [8.764, 1.218, 22.158], [7.086, 3.706, 19.658], [5.267, 6.467, 22.169], [7.016, 3.877, 23.261], [2.317, 6.34, 15.785], [5.177, 1.162, 20.129], [4.767, 0.89, 15.766], [6.558, 1.692, 16.477], [3.515, 9.133, 23.265], [7.017, 5.353, 21.878], [1.766, 10.28, 23.686], [6.944, 0.209, 19.431], [5.264, 10.28, 23.687], [1.762, 7.839, 23.64], [8.766, 5.026, 23.693], [2.858, 0.884, 16.21], [3.524, 2.213, 19.35], [7.015, 9.133, 23.267], [8.811, 1.123, 20.067], [1.765, 6.468, 22.17], [7.016, 0.1, 21.873], [3.512, 7.878, 21.684], [8.861, 6.714, 20.007], [0.321, 0.941, 17.986], [5.211, 1.462, 13.641], [5.889, 7.542, 17.557], [4.851, 9.099, 17.226], [1.684, 7.797, 16.577], [6.283, 10.354, 17.484], [9.406, 9.829, 13.67], [7.098, 6.392, 15.462], [4.634, 8.934, 11.947], [6.902, 2.13, 18.502], [10.124, 2.014, 15.951], [3.005, 1.327, 14.106], [6.073, 7.256, 14.242], [6.012, 1.614, 11.954], [6.932, 5.387, 18.532], [0.786, 0.49, 15.33], [0.965, 6.304, 17.816], [3.029, 9.298, 16.141], [4.253, 10.089, 12.961], [0.063, 5.287, 14.224], [6.812, 1.339, 14.449], [0.581, 10.022, 18.481], [10.352, 4.314, 12.818], [3.021, 2.488, 17.363], [0.647, 8.385, 15.077]]}, "run_times": ["melt and quench of 2 cells with the learned potential PET-MAD, 64 runs (169 atoms): 3,645 to 6,798 s each on 4 vCPUs (AMD EPYC).", "r²SCAN relaxation, 128 runs (169 atoms): 113 to 1,267 s each on 16 vCPUs (AMD EPYC, Intel Xeon).", "HSE06 single point, 4 runs (169 atoms): 490 to 841 s each on 16 vCPUs (AMD EPYC, Intel Xeon)."]}